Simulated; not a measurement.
{"formula": "BaAgSF", "space_group": "P4/nmm", "property": "point defect", "of": {"defect": "Ni on Ag's site"}, "method": {"name": "HSE06 supercell at one k-point, with the atoms held where r²SCAN left them after a search in PBEsol, and corrected for its size", "program": "VASP 6.6.1, with our DFT code for the band gap and the permittivities, and pydefect 0.10.1 for the correction", "known_error": "Twelve levels of V to Ni in five semiconductors, none an oxide or halide, lay 0.2 eV too near the valence band on average and up to 0.75."}, "notes": ["Charges from +3 to −1 were calculated, in a supercell of 48 atoms whose images lie 9.5 Å apart. There, at one mean-value k-point, away from Γ, VASP relaxed 24 defect structures with PBEsol, and then, with r²SCAN, the best at each charge that the defect held. A relaxation stops, often at its first step in the second functional, once it is predicted to gain under 4 meV more in the first or 8 meV in the second, and that gain is counted. One that runs out of steps may have up to 50 meV left. The size correction (after Kumagai and Oba) uses a static permittivity of 12.3 to 17.7 by axis.", "VASP then ran HSE06 on five of the defect's structures and on the perfect cell, with the atoms held. Those are the states that were stable in r²SCAN or might become so, with any other spin that lay lowest in PBEsol but that neither of the two could hold, and the hybrid hasn't tested any other charge. The valence-band top is the perfect cell's highest level, moved by r²SCAN's step from its k-point to the true top, and the gap of 2.5 eV is HSE06's by our DFT code.", "Only the nearest neighbours are listed, so longer bonds may be left out.", "The remaining notes are on the crystal's structure and ground state.", "r²SCAN puts Cu's and Ag's filled d levels too high, so such a compound's gap is typically 0.6 to 1.1 eV too narrow, and can close."], "caution": "Some of these results are doubtful; see the notes after them.", "values": {"host_band_gap_eV": 2.52, "stable_charges": [1, 0], "transition_levels": [{"charges": "+1/0", "above_valence_band_eV": 1.19, "below_conduction_band_eV": 1.33}]}, "structure": {"origin_choice": 2, "cell": {"a": 4.245, "c": 9.37}, "sites": [["Ag", "2a", 0.75, 0.25, 0], ["Ba", "2c", 0.25, 0.25, 0.3339], ["S", "2c", 0.25, 0.25, 0.8239], ["F", "2b", 0.75, 0.25, 0.5]], "relaxed_in": "r²SCAN", "starting_structure": "a calculated one from the Materials Project"}, "ground_state": {"method": "r²SCAN", "program": "our DFT code", "energy_above_hull_meV_per_atom": 0, "magnetic_order": "none"}, "notes_on_the_results": {"notes": ["As the Fermi level rises through the gap, the defect's charge goes from +1 to 0. (+1/0) lies 1.19 eV above the valence-band top and 1.33 eV below the conduction-band bottom. No negative state was found to be stable in the gap (though the crossing (0/−1) lies only 0.03 eV inside the conduction band).", "Counting from the valence-band top, the study from r²SCAN's energies, in the same gap, has (+2/+1) at 0.18 eV; (+1/0) at 1.24 eV; (0/−1) at 2.04 eV.", "At a charge of +1, with two unpaired electrons and 85% of the atoms' spin on one Ni, it has 4 S at 2.39 Å and 2 Ag at 2.96 to 3.01 Å, where Ag had 4 S at 2.69 Å and 4 Ag at 3.00 Å (of which 2 Ag are now 3.22 Å away). At a charge of 0, with one unpaired electron and 94% of the atoms' spin on one Ni, it has 3 S at 2.27 to 2.35 Å and 2 Ag at 2.77 Å, where Ag had 4 S at 2.69 Å and 4 Ag at 3.00 Å (of which 2 Ag are now 3.35 Å away and 1 S is now 3.47 Å away), and lies 0.7 Å off the site.", "In HSE06 some of the charge is in a band at a charge of +3, so that state is left out.", "At a charge of +3 at least one starting structure didn't settle, or rearranged the whole cell, and is left out. Where Ni has a partly filled d or f shell, its levels are less sure, since its structures and spins come from semilocal functionals, and a hybrid too can misplace such a shell.", "HSE06 often makes so wide a gap too narrow, by a few tenths of an eV or, in the widest, by over 2 eV, so levels may lie further from one edge or both than is given, and one just inside the true gap may be missed."]}, "run_times": {"this_property": ["Our DFT code, r²SCAN single point (8 atoms, 64 k-points): 4 s on 4 vCPUs (Intel Xeon 6975P-C).", "Our DFT code, HSE06 single point (8 atoms, 64 k-points): 10 s on 16 vCPUs (AMD EPYC).", "Our DFT code, r²SCAN single point with band energies (8 atoms, 147 k-points, bands at 4 k-points): 12 s on 4 vCPUs (Intel Xeon Platinum 8259CL).", "Our DFT code, r²SCAN DFPT Γ-point phonons, permittivity and Born charges with their ground state (8 atoms, 100 k-points, further k-points of its own for the field's response): 27 s on 16 vCPUs (AMD EPYC).", "pydefect, finite-size charge corrections, 28 runs: 2 to 6 s each on 4 vCPUs, summing to 73 s.", "Its runs, timed or not, include those on the perfect crystal, and the semilocal search for the defect's structures."]}}